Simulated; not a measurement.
{"conductor": "MoSi2 (C11b)", "boundary": "(214) twin boundary", "disorientation_deg": 80, "series": ["The resistance of grain boundaries in MoSi2 (C11b): twins by 180° about the boundary's normal", "The resistance of the (214) twin boundary in C11b conductors"], "method": "Landauer transmission at zero bias between two semi-infinite perfect crystals, from plane-wave PAW DFT in our DFT code, in r²SCAN, PBEsol and LAK (the meta-GGA of Lebeda, Aschebrock and Kümmel), all on one structure. The junction's potential comes from a slab of 356 atoms, with about 25 Å or more of each crystal, k-points that span 57 Å or more, Fermi–Dirac occupations at 300 K and no search for lower electronic states. Each crystal's potential comes from a bulk run of its own. The plane waves fade out smoothly around 450 eV in r²SCAN, 300 eV in PBEsol and 570 eV in LAK. The conductance per area, G, is averaged over the electrons' energies at 300 K, with the atoms at rest, and is summed over 812 inequivalent k-points in r²SCAN, which the program refined. With G₁ and G₂ the perfect crystals' ballistic conductances, the specific resistance is 1/G − (1/G₁ + 1/G₂)/2, a formula that takes the arriving electrons' directions to be randomised. 1 fΩ m² is 10⁻¹⁵ Ω m². In r²SCAN, PBEsol and LAK we left out the program's second self-consistent run, at 300 K and on refined k-points.", "structure_found_by": "The clean boundary is flat, ordered and at 0 K. 667 trials on interatomic potentials, ranked by the learned potential PET-MAD, proposed its forms, at the crystal's own composition. r²SCAN relaxed the best in a periodic bicrystal, whose boundaries are about 12 Å apart, and this is the lowest that ended soundly, or the simplest that ties with it. It was then set between two perfect crystals at r²SCAN's lattice, which were held at the offset of that bicrystal's grains, and r²SCAN relaxed the 19 Å between them again, in a slab with about 7 Å or more of each.", "tests": "On 15 ordered grain boundaries in 11 conductors, 25 Å of each crystal in the slab changed the resistance by at most 0.5%. Relaxing a region about 10 Å thicker around each of those boundaries changed its resistance by at most 2%. As a second code, SIESTA with TBtrans repeated 200 of our smaller ordered boundaries in PBEsol, on the same structures and by the same formula. Of those, 95 had a guest, and 183 were drawn at random. It gave no result on 2 more. Our DFT code's whole resistance differed from SIESTA's by a median 1.3%, and by at most 20%.", "lab_check": "We found no usable measurement of the resistance of a boundary or fault in such a compound. On elemental metals' clean boundaries this method missed its lab check, as in earlier studies, since real polycrystals resisted up to several times as much.", "doubts": ["Some of these results are doubtful; see the notes after them."], "results": {"r²SCAN": {"specific_resistance_fOhm_m2": 10.3, "conductance_per_fOhm_m2": 0.05637, "perfect_crystal's_ballistic_conductance_per_fOhm_m2": 0.134, "percent_of_channels_reflected": 57.8, "program's_estimate_of_the_k_sum's_error_in_the_conductance_percent": 0.6}, "PBEsol": {"specific_resistance_fOhm_m2": 9.93, "conductance_per_fOhm_m2": 0.06016, "perfect_crystal's_ballistic_conductance_per_fOhm_m2": 0.149, "percent_of_channels_reflected": 59.7, "program's_estimate_of_the_k_sum's_error_in_the_conductance_percent": 0.6}, "LAK": {"specific_resistance_fOhm_m2": 10.7, "conductance_per_fOhm_m2": 0.05221, "perfect_crystal's_ballistic_conductance_per_fOhm_m2": 0.119, "percent_of_channels_reflected": 56.0, "program's_estimate_of_the_k_sum's_error_in_the_conductance_percent": 0.6}}, "range_across_methods_as_percent_of_their_mean": 7.7, "resistivity_that_one_such_boundary_across_a_line_every_10_nm_would_add_uOhm_cm": {"r²SCAN": 103, "PBEsol": 99.3, "LAK": 107}, "copper_calculated_likewise": {"boundary": "Σ5 (210)[001] symmetric tilt boundary", "specific_resistance_fOhm_m2": {"r²SCAN": 0.142, "PBEsol": 0.14, "LAK": 0.146}, "this_boundary's_over_that": {"r²SCAN": 73, "PBEsol": 71, "LAK": 73}}, "the_boundary": {"about": "In r²SCAN, for the clean boundary in the periodic bicrystal. A bond joins unlike atoms within 3.28 Å. An atom is disturbed if its neighbours lie, as a root mean square, over a tenth of the shortest bond from their places in either grain.", "lattice_constants_A": [3.202, 3.202, 7.818], "energy_J_m2": 2.157, "excess_volume_A3_per_A2": 0.28, "repeat's_area_A2": 69.4, "the_boundary's_plane_is": "a mirror", "disturbed_atoms_per_nm2": 31.7, "net_bonds_missing_per_nm2": 11.5, "shortest_distances_A": {"bicrystal": {"Mo–Mo": 2.53, "Mo–Si": 2.4, "Si–Si": 2.21}, "bulk": {"Mo–Mo": 3.2, "Mo–Si": 2.6, "Si–Si": 2.58}}}, "its_electrons": {"method": "r²SCAN", "percent_reflected_at_0.15_eV_below_the_Fermi_level_at_it_and_0.15_eV_above": [47, 58, 67]}, "structure": {"repeat_in_the_plane_A": [[7.1594, 0.0, 0.0], [2.8638, 9.6916, 0.0]], "lower_crystal": {"fills_the_heights_below_A": 3.029, "vectors_A": [[7.1594, 0.0, 0.0], [2.8638, 9.6916, 0.0], [0.7159, -4.4227, 0.5775]], "atoms_A": [["Mo", 5.012, 4.846, 6.206], ["Si", 5.012, 2.731, 7.755], ["Si", 5.012, 0.654, 9.277]]}, "atoms_between_A": [["Si", 5.011, 9.037, 3.138], ["Mo", 2.863, 7.574, 3.322], ["Si", 7.874, 6.111, 3.495], ["Si", 5.727, 4.614, 3.705], ["Mo", 3.582, 3.148, 3.897], ["Si", 1.437, 1.681, 4.071], ["Si", 6.443, 0.186, 4.296], ["Mo", 7.157, 8.42, 4.478], ["Si", 5.01, 6.956, 4.657], ["Si", 2.862, 5.462, 4.862], ["Mo", 7.877, 3.992, 5.044], ["Si", 5.73, 2.527, 5.227], ["Si", 3.581, 1.024, 5.458], ["Mo", 4.294, 9.26, 5.642], ["Si", 9.305, 7.799, 5.817], ["Si", 7.153, 6.313, 6.025], ["Mo", 5.008, 4.84, 6.193], ["Si", 2.866, 3.372, 6.373], ["Si", 0.729, 1.862, 6.582], ["Mo", 5.73, 0.407, 6.796], ["Si", 6.44, 8.643, 6.993], ["Si", 4.289, 7.161, 7.208], ["Mo", 2.146, 5.697, 7.34], ["Si", 7.155, 4.23, 7.52], ["Si", 5.015, 2.7, 7.711], ["Mo", 2.853, 1.235, 7.977], ["Si", 3.582, 9.465, 8.172], ["Si", 8.589, 7.991, 8.379], ["Mo", 6.428, 6.547, 8.508], ["Si", 4.288, 5.072, 8.67], ["Si", 2.151, 3.563, 8.811], ["Mo", 7.163, 2.06, 9.06], ["Si", 4.995, 0.612, 9.335], ["Si", 5.737, 8.831, 9.628], ["Mo", 3.583, 7.375, 9.762], ["Si", 8.571, 5.911, 9.858], ["Si", 6.421, 4.445, 9.981], ["Mo", 4.275, 2.972, 10.138], ["Si", 2.146, 1.426, 10.531], ["Si", 2.881, 9.611, 10.734], ["Mo", 7.868, 8.168, 10.879], ["Si", 5.703, 6.728, 11.087], ["Mo", 1.408, 3.78, 11.146], ["Si", 3.534, 5.235, 11.174], ["Si", 6.35, 2.297, 11.308], ["Si", 4.51, 0.5, 12.412], ["Si", 2.822, 7.624, 12.412], ["Si", 7.741, 5.987, 12.412], ["Si", 3.423, 2.809, 12.412], ["Mo", 5.026, 8.968, 12.412], ["Mo", 5.676, 4.516, 12.412], ["Si", 6.35, 2.297, 13.516], ["Si", 3.534, 5.235, 13.649], ["Mo", 1.408, 3.78, 13.677], ["Si", 5.703, 6.728, 13.736], ["Mo", 7.868, 8.168, 13.945], ["Si", 2.881, 9.611, 14.09], ["Si", 2.146, 1.426, 14.292], ["Mo", 4.275, 2.972, 14.685], ["Si", 6.421, 4.445, 14.842], ["Si", 8.571, 5.911, 14.965], ["Mo", 3.583, 7.375, 15.061], ["Si", 5.737, 8.831, 15.195], ["Si", 4.995, 0.612, 15.489], ["Mo", 7.163, 2.06, 15.764], ["Si", 2.151, 3.563, 16.012], ["Si", 4.288, 5.072, 16.153], ["Mo", 6.428, 6.547, 16.315], ["Si", 8.589, 7.991, 16.444], ["Si", 3.582, 9.465, 16.652], ["Mo", 2.853, 1.235, 16.846], ["Si", 5.015, 2.7, 17.112], ["Si", 7.155, 4.23, 17.304], ["Mo", 2.146, 5.697, 17.484], ["Si", 4.289, 7.161, 17.615], ["Si", 6.44, 8.643, 17.83], ["Mo", 5.73, 0.407, 18.027], ["Si", 0.729, 1.862, 18.241], ["Si", 2.866, 3.372, 18.45], ["Mo", 5.008, 4.84, 18.631], ["Si", 7.153, 6.313, 18.798], ["Si", 9.305, 7.799, 19.007], ["Mo", 4.294, 9.26, 19.181], ["Si", 3.581, 1.024, 19.365], ["Si", 5.73, 2.527, 19.596], ["Mo", 7.877, 3.992, 19.779], ["Si", 2.862, 5.462, 19.961], ["Si", 5.01, 6.956, 20.167], ["Mo", 7.157, 8.42, 20.345], ["Si", 6.443, 0.186, 20.527], ["Si", 1.437, 1.681, 20.752], ["Mo", 3.582, 3.148, 20.926], ["Si", 5.727, 4.614, 21.118], ["Si", 7.874, 6.111, 21.328], ["Mo", 2.863, 7.574, 21.501], ["Si", 5.011, 9.037, 21.686]], "upper_crystal": {"fills_the_heights_above_A": 21.794, "vectors_A": [[-7.1594, 0.0, 0.0], [-2.8638, -9.6916, 0.0], [-0.7159, 4.4227, 0.5775]], "atoms_A": [["Mo", 5.012, 4.846, 18.618], ["Si", 5.012, 6.96, 20.167], ["Si", 5.012, 9.038, 21.689]]}}, "notes_on_the_results": {"doubts": ["In r²SCAN, PBEsol and LAK: a crystal has few channels. ", "In the transmission's longer slab r²SCAN leaves a force of 0.17 eV/Å on a relaxed atom."]}, "run_times": ["r²SCAN relaxation between two leads, in our DFT code (168 atoms): 154 s on 32 vCPUs (AMD EPYC).", "r²SCAN transmission in our DFT code, in which at least one calculation stopped for want of memory: 1,396 s on 32 vCPUs (Intel Xeon).", "r²SCAN transmission in our DFT code (356 atoms): 773 s on one H100.", "PBEsol transmission in our DFT code (356 atoms): 12,386 s on 32 vCPUs (Intel Xeon).", "LAK transmission in our DFT code, in which at least one calculation stopped for want of memory: 115 s on 32 vCPUs (AMD EPYC).", "LAK transmission in our DFT code (356 atoms): 912 s on one H100."]}